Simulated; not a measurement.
{"formula": "Ni7Al3", "space_group": "C2/m", "property": "magnetic ground state among collinear orders", "method": {"name": "r²SCAN", "program": "dft", "known_error": "On metals of V to Ni other than oxides and halides in our tests, it told rightly whether a magnet has a net moment or is an antiferromagnet in 82 of 96, made strong magnets' net moments 14% too large on average, and gave moments to 13 of 22 that have no magnetic order. Its competing phases and elements may have used one too. Put on one zero, their energies agreed within 0.13 meV per atom in nine of ten, but about one magnetic run in fifty ended in another state."}, "notes": ["The moments are spins alone, and a site's is that within a sphere whose radius is about 0.4 of its atom's shortest bond.", "A label such as Ni1 counts that element's sites, in the structure's order."], "caution": "Some of these results are doubtful; see the notes after them.", "values": {"magnetic_order": "antiferromagnetic", "kind_of_order_is_decided_in_this_method": false, "net_moment_μB_per_formula_unit": 0.0, "site_moments_μB": {"Ni1": [0.14, -0.14], "Ni2": [0.09, -0.09], "Ni4": [0.22, -0.22]}, "list_of_orders": [{"order": "the ground state's order (spins opposed in half of the Ni4–Ni4 pairs at 3.46 Å)", "energy_meV_per_magnetic_atom": -1.9}, {"order": "no moments", "energy_meV_per_magnetic_atom": 0}]}, "structure": {"cell": {"a": 12.79, "b": 3.638, "c": 4.961, "beta": 105.58}, "sites": [["Ni", "2a", 0, 0, 0], ["Ni", "4i", 0.2026, 0, 0.6151], ["Ni", "4i", 0.3959, 0, 0.1805], ["Ni", "4i", 0.402, 0, 0.6839], ["Al", "2c", 0, 0, 0.5], ["Al", "4i", 0.1945, 0, 0.1211]], "relaxed_in": "r²SCAN", "starting_structure": "a calculated one from the Open Quantum Materials Database"}, "ground_state": {"method": "r²SCAN", "program": "dft", "energy_above_hull_meV_per_atom": 21}, "notes_on_the_results": {"notes": ["By their coarse meshes of k-points, the list's energies can be several meV off.", "Learned potentials relaxed some other structures of this formula and put them higher, and DFT didn't calculate them, so one may still be lower.", "The magnetic order is undecided, since the lowest states are too close to rank with confidence. The values are for one of them. Spins are parallel out to 3.45 Å, and opposed in all of the Ni4–Ni4 pairs at 3.48 Å and in none of the Ni1–Ni1 pairs at 3.64 Å. Only some starts reach its moments, and DFT often gives such a metal moments that the real one lacks, so this one's may not be real.", "This is the lowest state found from ten collinear starts. The list's distances and energies, per magnetic atom, are from rougher runs with fewer k-points, on the structure relaxed from parallel spins. With the two compared states relaxed and with the full k-points, this state lies 1.5 meV per magnetic atom below the state without moments. The atoms that count as magnetic here are 3/7 of the Ni."]}}